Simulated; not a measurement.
{"formula": "BaSrNiWO6", "space_group": "F-43m", "property": "band gap and magnetic moments under pressure", "method": {"name": "r²SCAN+U (U = 2.4 eV on Ni and 3 eV on W), from cells of slightly less and more volume with the shape and atoms relaxed, at 0 K", "program": "dft", "known_error": "In our tests of r²SCAN on nine mostly stiff crystals without moments, the gap's dE/d ln V was on average 1.0 eV from the measured one and its dE/dP 7 meV per GPa, though a soft crystal's error per GPa can be many times that, and those tests say nothing of a magnet's slopes."}, "notes": ["The slopes leave out spin–orbit coupling, which can change them.", "The remaining notes are on the crystal's structure and ground state.", "In our tests on oxides of divalent Mn or Ni, the gap in r²SCAN with a U was mostly too narrow, by up to 1.8 eV.", "r²SCAN+U can choose the wrong magnetic order, or give one to a crystal that really has none."], "caution": "Some of these results are doubtful; see the notes after them.", "values": {"gap_slope_with_pressure_meV_per_GPa": null, "gap_slope_with_log_volume_eV": null, "least_direct_gap_slope_with_log_volume_eV": null, "log_moment_slope_with_log_volume": -0.02, "hydrostatic_bulk_modulus_GPa": 150}, "structure": {"cell": {"a": 7.997}, "sites": [["Ba", "4a", 0, 0, 0], ["Sr", "4b", 0.5, 0.5, 0.5], ["Ni", "4c", 0.25, 0.25, 0.25], ["W", "4d", 0.75, 0.75, 0.75], ["O", "24g", 0.5098, 0.25, 0.25]], "relaxed_in": "r²SCAN+U (U = 2.4 eV on Ni and 3 eV on W)", "starting_structure": "a calculated one from the Materials Project"}, "ground_state": {"method": "r²SCAN+U", "program": "dft", "energy_above_hull_meV_per_atom": 11, "band_gap_eV": 3.65, "band_gap_with_spin_orbit_eV": 3.57, "magnetic_order": "antiferromagnetic"}, "notes_on_the_results": {"notes": ["With 2% less and more volume (steps of 0.02 in ln V), and the shape and atoms relaxed, in the same magnetic order, the pressure changes by +3.15 and −2.86 GPa, which is a bulk modulus of 150 GPa.", "The r²SCAN+U gap changes by −25 meV when squeezed and by −18 meV when stretched. Those make no single slope. The squeezed side alone gives a dE/d ln V of 1.24 eV and the stretched side −0.92, and neither counts as a result.", "The least direct gap changes by +12 meV when squeezed and by −49 meV when stretched. Those make no single slope. The squeezed side alone gives a dE/d ln V of −0.60 eV and the stretched side −2.43, and neither counts as a result.", "The integral of the spin density's size, which is 0.20 μB per atom, changes by +0.05% when squeezed and by −0.05% when stretched, so d ln m/d ln V is −0.02."]}, "run_times": {"this_property": ["r²SCAN+U relaxation in a fixed cell, 5 runs (20 atoms, 196 k-points, spin-polarised): from 30 s (2 steps) to 62 s (5 steps) on 16 vCPUs (AMD EPYC), summing to 3.8 min.", "r²SCAN+U single point with band energies, 3 runs (20 atoms, 196 k-points, bands at 27 k-points, spin-polarised): 22 to 34 s each on 16 vCPUs (AMD EPYC), summing to 88 s.", "Together these used 85 vCPU-minutes."]}}